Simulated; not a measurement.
{"formula": "RbClO3", "space_group": "R3m", "property": "spontaneous polarisation and its reversal", "method": {"name": "r²SCAN, with a search for a non-polar structure from which the Berry phase could be followed, at 0 K", "program": "The DFT code, with our own scripts for that search", "known_error": "In our tests on eight crystals a second program repeated the reference's energy within about 4 meV per atom, but those references all had sound paths to their crystals, and lay less than 200 meV per atom above them."}, "notes": ["The reference was relaxed with its symmetry held, and is given with its own axes, origin and order of sites.", "The search went on to far references, which take a large shear, or a shift of over 1.2 Å for some atom or 0.56 Å as a root mean square.", "References were sought only in the crystal's primitive cell. An antipolar order that needs a larger cell wasn't tried, and could lie far lower, even below the crystal.", "The remaining notes are on the crystal's structure and ground state.", "The gap in r²SCAN is typically 20 to 30% too narrow, by our tests."], "caution": "Some of these results are doubtful; see the notes after them.", "structure": {"cell": {"a": 6.077, "c": 8.113}, "sites": [["Rb", "3a", 0, 0, 0], ["Cl", "3a", 0, 0, 0.4665], ["O", "9b", 0.1314, 0.8686, 0.3961]], "relaxed_in": "r²SCAN", "starting_structure": "a measured one from the Crystallography Open Database"}, "values": {"spontaneous_polarisation_μC_per_cm2": null, "switching_barrier_upper_bound_meV_per_atom": null, "polar_well_depth_upper_bound_meV_per_atom": null, "ideal_switching_field_upper_bound_MV_per_cm": null, "reference_energy_above_the_crystal_meV_per_atom": 1108, "reference_structure": {"space_group": "Pm-3m", "cell": {"a": 3.999}, "sites": [["Rb", "1a", 0, 0, 0], ["Cl", "1b", 0.5, 0.5, 0.5], ["O", "3c", 0, 0.5, 0.5]]}}, "ground_state": {"method": "r²SCAN", "program": "dft", "energy_above_hull_meV_per_atom": 97, "magnetic_order": "none"}, "notes_on_the_results": {"notes": ["No polarisation or barrier is given. The reference is a non-polar structure halfway to the reversed crystal, but it has no gap, or one under 0.15 eV, in r²SCAN (whose gaps are usually too narrow). Each atom is taken straight to a nearby place of its kind in the reversed copy, so routes on which a group turns far, and most on which layers slide, aren't tried.", "The reference lies so high that it says little of how firmly the crystal is polar, and no depth is given for the polar well.", "A far one, in space group Cmmm, lies 965 meV per atom above the crystal. It gives no polarisation, since it has no gap, or one under 0.15 eV, in r²SCAN (whose gaps are usually too narrow).", "The remaining notes are on the crystal's structure and ground state.", "Learned potentials relaxed some other structures of this formula and put them higher, and DFT didn't calculate them, so one may still be lower."]}, "run_times": {"this_property": ["r²SCAN relaxation, 3 runs (5 atoms): from 11 s (108 k-points, 7 steps) to 20 s (9×9×9 k-mesh, 6 steps) on 4 vCPUs (Intel Xeon), summing to 49 s.", "r²SCAN relaxation, 2 runs (5 atoms, 6 steps): 10 s (448 k-points) and 14 s (972 k-points) on 16 vCPUs (Intel Xeon).", "r²SCAN single point (5 atoms, 1,372 k-points): 10 s on 4 vCPUs (Intel Xeon).", "Together these used 10 vCPU-minutes."]}}